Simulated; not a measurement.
{"molecule": "SnBr4", "what": "The cross section and rate for the ionisation of tin tetrabromide by electrons, with its polarisability, in the gas", "formula": "Br4Sn", "about": "Each species is calculated as one molecule in vacuum, in its lowest form found. Molecules are chosen to fill series, and some have never been made.", "series": ["The ions of MBr4, in the gas", "The ions of SnBr3X, in the gas", "The ions of SnX4, in the gas", "The ions of SnH₄₋ₙBrₙ, in the gas", "The ions of SnMe₄₋ₙBrₙ, in the gas", "The ions of SnF₄₋ₙBrₙ, in the gas", "The ions of SnCl₄₋ₙBrₙ, in the gas", "The ions of SnBrₙ, in the gas", "The ions of SnBr₄₋ₙIₙ, in the gas"], "method": {"structure": "The lowest form found of the neutral, a singlet, from starts that the learned potential OrbMol-v2 proposed. It was relaxed in ωB97X-D3(BJ), in PySCF.", "cross_section": "The binary-encounter-Bethe (BEB) model of Kim and Rudd (Phys. Rev. A 50, 3954), a formula with no fitted constant, on the binding and kinetic energies of Hartree–Fock orbitals from PySCF 2.15.1. Those are in def2-TZVP. The level with the largest share (77%) of the orbital that ωB97X-D3(BJ)'s ion lacks is moved to ωB97M-V's vertical ionisation energy, as is any that lies above that, and the others keep Hartree–Fock's energies, which are often too deep. The rates depend strongly on those levels, so they're rougher than the peak. It's the total over all the ions that a collision gives, but leaves out excitation followed by autoionisation. Orbitals of like energies are listed together. Atoms beyond Ne have that basis uncontracted, and SBKJC core potentials, after Huo and Kim (Chem. Phys. Lett. 319, 576). Ionisation from those cores is left out.", "on_G₀W₀'s_levels": "The same sum, on ωB97X-D3(BJ)'s orbitals in that basis, with their binding energies from PySCF's G₀W₀ (density-fitted, by analytic continuation), and with no level moved. Each estimates a band of the photoelectron spectrum, without spin–orbit coupling, though beyond about 20 eV a real band often breaks up into satellites. Levels that DFT puts deeper than 40 eV only keep DFT's energies, and are marked so. A level's make-up is Löwdin's, in the free atoms' orbitals.", "dipole_and_polarisability": "ωB97M-V without its VV10 term, in PySCF, with all electrons in x2c-TZVPPall and diffuse functions. The polarisability is the electronic part alone, from the dipole in small static fields."}, "checks_against_measurements": ["On 13 measured peak cross sections of main-group molecules (etchants, CO2 and halides of Si, Ga, Ge and Sn), BEB on Hartree–Fock's levels is off by a mean of 1.54 Å² (20.6%), and it misses the limits that were set beforehand (20% in values, 50% in their differences, and 85% of those with the right sign). Its mean signed error is -9.8%, and its largest is 3.71 Å². Its differences between related molecules are 38% off, and 10 of the 11 that are clearly not zero have the right sign. On those 13, BEB on G₀W₀'s levels is off by 22.7%, and misses the limits too. On 7 more (alcohols, oxides of nitrogen and C2H2), which are too few to judge, the two are off by 12.5% and 20.6%, or 16.1% and 19.5% with a rough value for SiMe4.", "The rates, and the cross sections away from the peak, aren't checked.", "On 240 measured photoelectron bands up to 20 eV, of 50 small closed-shell molecules with no metal (matched in order), G₀W₀ is off by a mean of 0.24 eV (1.6%) and at most 1.0 eV, which passes the limit of 3% that was set beforehand. On 58 measured first bands of closed shells, many with heavy atoms, G₀W₀ is off by a mean of 0.15 eV (1.3%) and at most 0.5 eV, which passes the limit of 3% that was set beforehand. Radicals' aren't checked.", "On 16 measured polarisabilities (of hydrides, halides, three metallocenes and OsO4), ωB97M-V is off by a mean of 0.31 Å³ (3.6%), which passes the limit of 6% that was set beforehand, as do its trends. It had no case like this one, so this counts as unchecked."], "vertical_ionisation_energy_eV": {"ωB97M-V": 11.0, "PBE0-D3(BJ)": 10.46, "r²SCAN-D4": 10.16, "B2GP-PLYP-D3(BJ)": 10.98, "CCSD(T)": 11.0}, "Hartree–Fock_orbitals_[binding_eV,kinetic_eV,electrons]": [[11.8, 18.8, 6, "moved to the ionisation energy"], [12.0, 18.3, 6], [12.5, 17.0, 4], [14.1, 15.7, 6], [18.1, 13.0, 2], [28.4, 13.3, 6], [29.3, 11.4, 2]], "BEB_cross_section_Å²": {"12 eV": 0.414, "15 eV": 3.39, "20 eV": 8.42, "30 eV": 14.3, "50 eV": 18.2, "70 eV": 18.4, "100 eV": 17.2, "200 eV": 12.8, "500 eV": 7.12, "1000 eV": 4.22}, "its_peak": {"eV": 62, "Å²": 18.5}, "BEB_rate_coefficient_for_Maxwellian_electrons_m³_per_s": {"kT = 2 eV": {"value": 4.5e-16, "with_the_methods'_highest_and_lowest_ionisation_energies": [4.5e-16, 6.2e-16]}, "kT = 3 eV": {"value": 4.2e-15, "with_the_methods'_highest_and_lowest_ionisation_energies": [4.2e-15, 5.1e-15]}, "kT = 5 eV": {"value": 2.8e-14, "with_the_methods'_highest_and_lowest_ionisation_energies": [2.8e-14, 3.2e-14]}, "kT = 10 eV": {"value": 1.4e-13, "with_the_methods'_highest_and_lowest_ionisation_energies": [1.4e-13, 1.6e-13]}}, "on_G₀W₀'s_levels": {"G₀W₀_levels_[binding_eV,kinetic_eV,electrons,make-up]": [[11.1, 19.0, 6, "100% Br 4p"], [11.4, 18.5, 6, "99% Br 4p"], [11.7, 17.1, 4, "99% Br 4p"], [13.3, 15.7, 6, "77% Br 4p"], [16.9, 13.1, 2, "48% Br 4p, 35% Sn 5s"], [24.5, 13.5, 6, "89% Br 4s"], [25.2, 11.4, 2, "81% Br 4s"]], "BEB_cross_section_Å²": {"12 eV": 0.625, "15 eV": 4.15, "20 eV": 9.53, "30 eV": 15.8, "50 eV": 19.9, "70 eV": 20.0, "100 eV": 18.5, "200 eV": 13.7, "500 eV": 7.58, "1000 eV": 4.48}, "its_peak": {"eV": 60, "Å²": 20.1}, "BEB_rate_coefficient_for_Maxwellian_electrons_m³_per_s": {"kT = 2 eV": 5.4e-16, "kT = 3 eV": 4.9e-15, "kT = 5 eV": 3.3e-14, "kT = 10 eV": 1.6e-13}, "agreement": "Its first level, at 11.13 eV, is within 1% of ωB97M-V's vertical ionisation energy without its spin–orbit shift. Its peak is 9% above that on Hartree–Fock's levels, and its rate at kT = 3 eV is 18% above theirs."}, "in_ωB97M-V": {"dipole_moment_D": 0.01, "mean_polarisability_Å³": 18.7}, "atoms_in_ωB97X-D3(BJ)_Å": "Sn 0.000 0.000 0.000; Br -1.605 -1.094 -1.446; Br 2.174 0.000 -1.068; Br -0.699 2.283 0.402; Br 0.135 -1.181 2.110", "run_times": ["ωB97X-D3(BJ) relaxations of a neutral species, with its vibrations, and its single points in four functionals and with spin–orbit coupling, and its ions at that structure, its Hartree–Fock orbitals and its dipole in small fields, in PySCF (5 atoms): 1,300 s on 8 vCPUs (AMD EPYC).", "ωB97X-D3(BJ) single points of a neutral and its cation, with the neutral's Hartree–Fock orbitals and G0W0 levels, in PySCF (5 atoms): 145 s on 8 vCPUs (Intel Xeon)."]}